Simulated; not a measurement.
{"series": "Ions by the loss of X from La(O)X, in the gas", "what_changes": "the ligand X", "about": "These values are gathered from the members' own records, and the series may have further members that aren't given here. A pair of members is compared in the methods that have both. The methods disagree on it if two put it in opposite orders, each by more than any stated margin, and it's otherwise too close to tell if one is within that margin. Signs are counted likewise. A percentage is null where the mean size is within the margin. Agreement between methods doesn't show that they're right.", "quantities": [{"quantity": "the threshold at 0 K of dissociative attachment, with the electron on what is lost, in eV", "methods_and_checks": ["A threshold is the least energy that an electron has to bring for the parts at rest, with no barrier or resonance calculated, and a negative one means that the step gives out energy. Single points in PySCF, in a triple-zeta basis with diffuse functions (quadruple zeta for CCSD(T)), on ωB97X-D3(BJ) structures, with a shared spin–orbit shift and, unless the value is vertical, zero-point energy. A member may never have been made. Each ion has the lowest form that any start reached. Other isomers weren't searched for, and may lie lower. Thresholds of attachment aren't checked against measurements."], "members": [{"member": "e⁻ + LaOF → LaO + F⁻ (X = F)", "ωB97M-V": 2.87, "PBE0-D3(BJ)": 2.79, "r²SCAN-D4": 2.91, "B2GP-PLYP-D3(BJ)": 2.68, "CCSD(T)": 2.69}, {"member": "e⁻ + LaOCl → LaO + Cl⁻ (X = Cl)", "ωB97M-V": 1.42, "PBE0-D3(BJ)": 1.36, "r²SCAN-D4": 1.41, "B2GP-PLYP-D3(BJ)": 1.38, "CCSD(T)": 1.27}, {"member": "e⁻ + LaOBr → LaO + Br⁻ (X = Br)", "ωB97M-V": 1.09, "PBE0-D3(BJ)": 1.04, "r²SCAN-D4": 1.08, "B2GP-PLYP-D3(BJ)": 1.13, "CCSD(T)": 0.93}, {"member": "e⁻ + LaO(OH) → LaO + OH⁻ (X = OH, hydroxo)", "ωB97M-V": 3.09, "PBE0-D3(BJ)": 3.03, "r²SCAN-D4": 3.1, "B2GP-PLYP-D3(BJ)": 2.94, "CCSD(T)": 2.87}], "agreement": {"margin": 0.05, "all methods": {"on_each_member's_sign": {"agree": 4, "disagree": 0}, "on_each_pair's_order": {"agree": 6, "disagree": 0}}, "PBE0-D3(BJ) against ωB97M-V": {"on_each_member's_sign": {"agree": 4, "disagree": 0}, "on_each_pair's_order": {"agree": 6, "disagree": 0}, "mean_difference": -0.0625, "mean_absolute_difference_as_percent_of_the_mean_size": 3.0, "mean_absolute_difference_in_changes_between_members_as_percent_of_their_mean_size": 1.2}, "r²SCAN-D4 against ωB97M-V": {"on_each_member's_sign": {"agree": 4, "disagree": 0}, "on_each_pair's_order": {"agree": 6, "disagree": 0}, "mean_difference": 0.0075, "mean_absolute_difference_as_percent_of_the_mean_size": 0.8, "mean_absolute_difference_in_changes_between_members_as_percent_of_their_mean_size": 2.3}, "B2GP-PLYP-D3(BJ) against ωB97M-V": {"on_each_member's_sign": {"agree": 4, "disagree": 0}, "on_each_pair's_order": {"agree": 6, "disagree": 0}, "mean_difference": -0.085, "mean_absolute_difference_as_percent_of_the_mean_size": 5.0, "mean_absolute_difference_in_changes_between_members_as_percent_of_their_mean_size": 10.7}, "CCSD(T) against ωB97M-V": {"on_each_member's_sign": {"agree": 4, "disagree": 0}, "on_each_pair's_order": {"agree": 6, "disagree": 0}, "mean_difference": -0.177, "mean_absolute_difference_as_percent_of_the_mean_size": 8.4, "mean_absolute_difference_in_changes_between_members_as_percent_of_their_mean_size": 3.1}}}, {"quantity": "the threshold at 0 K of dissociative ionisation, in eV", "methods_and_checks": ["A threshold is the least energy that an electron has to bring for the parts at rest, with no barrier or resonance calculated, and a negative one means that the step gives out energy. Single points in PySCF, in a triple-zeta basis with diffuse functions (quadruple zeta for CCSD(T)), on ωB97X-D3(BJ) structures, with a shared spin–orbit shift and, unless the value is vertical, zero-point energy. A member may never have been made. Each ion has the lowest form that any start reached. Other isomers weren't searched for, and may lie lower. The check that follows covers only the members that are marked as within it. On 16 measured thresholds of dissociative ionisation (of halomethanes, three hydrides and three carbonyls), ωB97M-V is off by a mean of 0.25 eV (2.1%), which passes the limit of 3% that was set beforehand, as do its trends."], "members": [{"member": "e⁻ + LaOF → LaO⁺ + F + 2 e⁻ (X = F)", "ωB97M-V": 11.32, "PBE0-D3(BJ)": 11.29, "r²SCAN-D4": 11.42, "B2GP-PLYP-D3(BJ)": 11.33, "CCSD(T)": 11.28}, {"member": "e⁻ + LaOCl → LaO⁺ + Cl + 2 e⁻ (X = Cl)", "ωB97M-V": 10.12, "PBE0-D3(BJ)": 10.16, "r²SCAN-D4": 10.2, "B2GP-PLYP-D3(BJ)": 10.19, "CCSD(T)": 10.03}, {"member": "e⁻ + LaOBr → LaO⁺ + Br + 2 e⁻ (X = Br)", "ωB97M-V": 9.44, "PBE0-D3(BJ)": 9.58, "r²SCAN-D4": 9.63, "B2GP-PLYP-D3(BJ)": 9.66, "CCSD(T)": 9.43}, {"member": "e⁻ + LaO(OH) → LaO⁺ + OH + 2 e⁻ (X = OH, hydroxo)", "ωB97M-V": 9.91, "PBE0-D3(BJ)": 9.89, "r²SCAN-D4": 9.93, "B2GP-PLYP-D3(BJ)": 9.97, "CCSD(T)": 9.89}], "agreement": {"margin": 0.05, "all methods": {"on_each_member's_sign": {"agree": 4, "disagree": 0}, "on_each_pair's_order": {"agree": 6, "disagree": 0}}, "PBE0-D3(BJ) against ωB97M-V": {"on_each_member's_sign": {"agree": 4, "disagree": 0}, "on_each_pair's_order": {"agree": 6, "disagree": 0}, "mean_difference": 0.0325, "mean_absolute_difference_as_percent_of_the_mean_size": 0.6, "mean_absolute_difference_in_changes_between_members_as_percent_of_their_mean_size": 9.7}, "r²SCAN-D4 against ωB97M-V": {"on_each_member's_sign": {"agree": 4, "disagree": 0}, "on_each_pair's_order": {"agree": 6, "disagree": 0}, "mean_difference": 0.0975, "mean_absolute_difference_as_percent_of_the_mean_size": 1.0, "mean_absolute_difference_in_changes_between_members_as_percent_of_their_mean_size": 9.1}, "B2GP-PLYP-D3(BJ) against ωB97M-V": {"on_each_member's_sign": {"agree": 4, "disagree": 0}, "on_each_pair's_order": {"agree": 6, "disagree": 0}, "mean_difference": 0.09, "mean_absolute_difference_as_percent_of_the_mean_size": 0.9, "mean_absolute_difference_in_changes_between_members_as_percent_of_their_mean_size": 10.9}, "CCSD(T) against ωB97M-V": {"on_each_member's_sign": {"agree": 4, "disagree": 0}, "on_each_pair's_order": {"agree": 6, "disagree": 0}, "mean_difference": -0.04, "mean_absolute_difference_as_percent_of_the_mean_size": 0.4, "mean_absolute_difference_in_changes_between_members_as_percent_of_their_mean_size": 4.4}}}, {"quantity": "the threshold at 0 K of dissociative attachment, with the electron on what remains, in eV", "methods_and_checks": ["A threshold is the least energy that an electron has to bring for the parts at rest, with no barrier or resonance calculated, and a negative one means that the step gives out energy. Single points in PySCF, in a triple-zeta basis with diffuse functions (quadruple zeta for CCSD(T)), on ωB97X-D3(BJ) structures, with a shared spin–orbit shift and, unless the value is vertical, zero-point energy. A member may never have been made. Each ion has the lowest form that any start reached. Other isomers weren't searched for, and may lie lower. Thresholds of attachment aren't checked against measurements."], "members": [{"member": "e⁻ + LaOF → LaO⁻ + F (X = F)", "ωB97M-V": 5.23, "PBE0-D3(BJ)": 5.11, "r²SCAN-D4": 5.4, "B2GP-PLYP-D3(BJ)": 5.09, "CCSD(T)": 5.02}, {"member": "e⁻ + LaOCl → LaO⁻ + Cl (X = Cl)", "ωB97M-V": 4.03, "PBE0-D3(BJ)": 3.98, "r²SCAN-D4": 4.19, "B2GP-PLYP-D3(BJ)": 3.95, "CCSD(T)": 3.77}, {"member": "e⁻ + LaOBr → LaO⁻ + Br (X = Br)", "ωB97M-V": 3.35, "PBE0-D3(BJ)": 3.41, "r²SCAN-D4": 3.61, "B2GP-PLYP-D3(BJ)": 3.42, "CCSD(T)": 3.17}, {"member": "e⁻ + LaO(OH) → LaO⁻ + OH (X = OH, hydroxo)", "ωB97M-V": 3.82, "PBE0-D3(BJ)": 3.71, "r²SCAN-D4": 3.91, "B2GP-PLYP-D3(BJ)": 3.73, "CCSD(T)": 3.63}], "agreement": {"margin": 0.05, "all methods": {"on_each_member's_sign": {"agree": 4, "disagree": 0}, "on_each_pair's_order": {"agree": 6, "disagree": 0}}, "PBE0-D3(BJ) against ωB97M-V": {"on_each_member's_sign": {"agree": 4, "disagree": 0}, "on_each_pair's_order": {"agree": 6, "disagree": 0}, "mean_difference": -0.055, "mean_absolute_difference_as_percent_of_the_mean_size": 2.1, "mean_absolute_difference_in_changes_between_members_as_percent_of_their_mean_size": 10.3}, "r²SCAN-D4 against ωB97M-V": {"on_each_member's_sign": {"agree": 4, "disagree": 0}, "on_each_pair's_order": {"agree": 6, "disagree": 0}, "mean_difference": 0.17, "mean_absolute_difference_as_percent_of_the_mean_size": 4.1, "mean_absolute_difference_in_changes_between_members_as_percent_of_their_mean_size": 8.9}, "B2GP-PLYP-D3(BJ) against ωB97M-V": {"on_each_member's_sign": {"agree": 4, "disagree": 0}, "on_each_pair's_order": {"agree": 6, "disagree": 0}, "mean_difference": -0.06, "mean_absolute_difference_as_percent_of_the_mean_size": 2.3, "mean_absolute_difference_in_changes_between_members_as_percent_of_their_mean_size": 10.9}, "CCSD(T) against ωB97M-V": {"on_each_member's_sign": {"agree": 4, "disagree": 0}, "on_each_pair's_order": {"agree": 6, "disagree": 0}, "mean_difference": -0.21, "mean_absolute_difference_as_percent_of_the_mean_size": 5.1, "mean_absolute_difference_in_changes_between_members_as_percent_of_their_mean_size": 4.4}}}]}